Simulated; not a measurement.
{"material": "amorphous La₀.₆Hf₀.₄O₁.₇ on InAlAs₂", "family": "amorphous insulators on silicon, germanium and other cubic channels", "design": {"channel": "InAlAs2", "host": "La", "guest": "Hf", "share": 0.4, "nitrogen": 0}, "what": "one periodic stack of amorphous La₀.₆Hf₀.₄O₁.₇ and InAlAs₂(001), with two interfaces", "formula": "Al24Hf20In24La30As40O97", "method": "A stack is periodic, with two abrupt interfaces on InAlAs₂(001), and has no native oxide, interlayer, hydrogen or fixed charge. Both of the channel's faces end in Al and In. The insulator has just enough extra anions to take the electrons of the faces' cut bonds. The channel is an unstrained, ordered cell of eight atoms, and not a random alloy. The insulator was melted and quenched between the faces by the learned potential PET-MAD, with every mass set to 25 u, under restraints that keep the channel whole, its back bonds free of anions, the anions apart and the film unpolarised. Then r²SCAN relaxed it for up to about eight steps at one k-point, with the channel's inner planes held, and lined up the two sides by the potentials at their atoms. The insulator's edges are medians over 6 cells of the glass alone, which PET-MAD quenched and r²SCAN relaxed. They are from PBE0 with 1/ε∞ of exact exchange, in one snapshot of PET-MAD's zero-point and 300 K vibrations. The channel's edges are HSE06's at r²SCAN's lattice, with the valence edge raised as spin–orbit coupling raises r²SCAN's. The code is our DFT code, but for the channel's lattice and spin–orbit shift and the glass's ε∞, which are VASP's.", "check_against_measurements": {"summary": "This method failed its check, against internal photoemission from one group on 12 channels and photoemission from seven groups on silicon. Between channels, a change in the insulator's conduction edge over the channel's valence edge was 0.68 eV off (root mean square), where 0.5 was allowed and predicting no change gives 0.70. A change of insulator was 0.69 eV off for electrons, against 0.64, and 0.87 for holes, against 0.92. Without silica, both were about twice as far off as predicting no change. Against internal photoemission, the conduction edges of insulators other than silica lay 0.5 eV too low on silicon, on average, and 0.5 eV too high on germanium. Barriers for holes were 0.7 eV too high on average, and Al₂O₃'s and HfO₂'s on silicon 0.9 to 2.3 eV too high. Nine of the alloy channels weren't compared, SiGe among them. The channel's gap, which the barrier for electrons subtracts, is unchecked, as are the density, the permittivity and the bonds.", "properties": {}}, "caveats": ["The potential feels no long-range field, and it sets where the ions near the interface end up, and so the interface's dipole. Melting eight pairs again in r²SCAN moved their mean barriers by up to 0.7 eV, and the standard errors leave that out.", "A stack has a gap if r²SCAN gives it over 0.3 eV at its one k-point. The others are averaged in, and the mean is unsound if they are the majority.", "By our own rule, a cell is partly crystallised if its cations' strongest Bragg peak is over half a perfect crystal's. Glassy ones have 0.15 to 0.4 of it, and some lie between.", "The hybrid's gaps of these glasses can miss those of real films by about 2 eV either way. Silica's is 9.9 eV against a measured 8.9 (Afanas'ev and Stesmans, 2000)."], "this_stack": {"electron_barrier_ev": 2.164, "hole_barrier_ev": 2.144, "r2scan_gap_at_one_k_point_ev": 2.008}, "mean_of_all_stacks": {"electron_barrier_ev": 2.003, "hole_barrier_ev": 2.304, "percent_with_a_gap": 100.0}, "partly_crystallised": false, "strongest_bragg_peak_of_the_cations": 0.176, "mean_atom_of_the_channel_faces": {"bonds_to_insulator_anions": 2.0, "bonds_to_insulator_cations": 0.062, "bonds_along_the_face": 0.0, "share_with_under_four_bonds": 0.0}, "largest_force_left_ev_angstrom": 0.316, "quench_ps": 13.8, "structure_from_learned_potential": {"lattice_angstrom": [[11.771, 0.0, 0.0], [0.0, 11.771, 0.0], [0.0, 0.0, 33.492]], "sites_fractional": [["Al", 0.968, 0.9763, 0.4432], ["In", 0.2707, 0.2569, 0.4225], ["Al", 0.0282, 0.5171, 0.4408], ["In", 0.2304, 0.7206, 0.4361], ["Al", 0.515, 0.0093, 0.4387], ["In", 0.7184, 0.2147, 0.4407], ["Al", 0.4678, 0.4626, 0.4478], ["In", 0.7766, 0.7702, 0.4401], ["As", 0.1101, 0.3761, 0.3924], ["As", 0.3984, 0.1134, 0.3891], ["As", 0.1078, 0.8722, 0.3983], ["As", 0.3934, 0.6163, 0.3989], ["As", 0.6082, 0.3708, 0.3993], ["As", 0.8842, 0.1239, 0.3976], ["As", 0.6159, 0.8674, 0.3968], ["As", 0.8928, 0.626, 0.3967], ["Al", 0.9959, 0.2475, 0.3508], ["In", 0.2444, 0.9934, 0.3512], ["Al", 0.9995, 0.7502, 0.3509], ["In", 0.2529, 0.5029, 0.351], ["Al", 0.5041, 0.2521, 0.3498], ["In", 0.7483, 0.9981, 0.352], ["Al", 0.4998, 0.7468, 0.3523], ["In", 0.749, 0.4992, 0.3536], ["As", 0.1142, 0.125, 0.3075], ["As", 0.3858, 0.375, 0.3075], ["As", 0.1142, 0.625, 0.3075], ["As", 0.3858, 0.875, 0.3075], ["As", 0.6142, 0.125, 0.3075], ["As", 0.8858, 0.375, 0.3075], ["As", 0.6142, 0.625, 0.3075], ["As", 0.8858, 0.875, 0.3075], ["Al", 0.0, 0.0, 0.2636], ["In", 0.25, 0.25, 0.2636], ["Al", 0.0, 0.5, 0.2636], ["In", 0.25, 0.75, 0.2636], ["Al", 0.5, 0.0, 0.2636], ["In", 0.75, 0.25, 0.2636], ["Al", 0.5, 0.5, 0.2636], ["In", 0.75, 0.75, 0.2636], ["As", 0.1142, 0.375, 0.2197], ["As", 0.3858, 0.125, 0.2197], ["As", 0.1142, 0.875, 0.2197], ["As", 0.3858, 0.625, 0.2197], ["As", 0.6142, 0.375, 0.2197], ["As", 0.8858, 0.125, 0.2197], ["As", 0.6142, 0.875, 0.2197], ["As", 0.8858, 0.625, 0.2197], ["Al", 0.0, 0.25, 0.1757], ["In", 0.25, 0.0, 0.1757], ["Al", 0.0, 0.75, 0.1757], ["In", 0.25, 0.5, 0.1757], ["Al", 0.5, 0.25, 0.1757], ["In", 0.75, 0.0, 0.1757], ["Al", 0.5, 0.75, 0.1757], ["In", 0.75, 0.5, 0.1757], ["As", 0.1142, 0.125, 0.1318], ["As", 0.3858, 0.375, 0.1318], ["As", 0.1142, 0.625, 0.1318], ["As", 0.3858, 0.875, 0.1318], ["As", 0.6142, 0.125, 0.1318], ["As", 0.8858, 0.375, 0.1318], ["As", 0.6142, 0.625, 0.1318], ["As", 0.8858, 0.875, 0.1318], ["Al", 0.0004, 0.9994, 0.0852], ["In", 0.2521, 0.2462, 0.0848], ["Al", 0.0068, 0.4978, 0.0889], ["In", 0.2485, 0.7533, 0.0867], ["Al", 0.5011, 0.9979, 0.0881], ["In", 0.7546, 0.2411, 0.0881], ["Al", 0.4928, 0.507, 0.0897], ["In", 0.7469, 0.757, 0.0882], ["As", 0.1187, 0.3824, 0.0416], ["As", 0.3843, 0.1069, 0.042], ["As", 0.1099, 0.8715, 0.0375], ["As", 0.3979, 0.6383, 0.0445], ["As", 0.6019, 0.3714, 0.0492], ["As", 0.8867, 0.1231, 0.0392], ["As", 0.6238, 0.887, 0.0423], ["As", 0.8951, 0.6348, 0.0466], ["Al", 0.9759, 0.2804, 0.9992], ["In", 0.2736, 0.9572, 0.9933], ["Al", 0.0164, 0.7227, 0.9941], ["In", 0.2461, 0.531, 0.0027], ["Al", 0.5076, 0.2368, 0.0031], ["In", 0.7301, 0.0267, 0.9917], ["Al", 0.516, 0.7634, 0.9974], ["In", 0.7707, 0.4761, 0.0218], ["La", 0.8697, 0.8623, 0.6825], ["O", 0.5945, 0.6921, 0.961], ["O", 0.2814, 0.7709, 0.6867], ["Hf", 0.4538, 0.9555, 0.8299], ["O", 0.0349, 0.0369, 0.4837], ["O", 0.679, 0.3501, 0.8052], ["O", 0.4283, 0.0154, 0.6171], ["O", 0.1054, 0.7067, 0.7774], ["O", 0.5628, 0.4944, 0.6282], ["O", 0.3633, 0.3661, 0.4629], ["Hf", 0.5888, 0.716, 0.8185], ["O", 0.0348, 0.2263, 0.9573], ["La", 0.7461, 0.5066, 0.7666], ["La", 0.6282, 0.9431, 0.6207], ["La", 0.4155, 0.4683, 0.7545], ["O", 0.4189, 0.5225, 0.8771], ["Hf", 0.2467, 0.2831, 0.68], ["O", 0.9302, 0.4608, 0.7255], ["O", 0.2923, 0.5744, 0.7949], ["O", 0.9724, 0.6557, 0.8695], ["La", 0.7348, 0.0081, 0.8603], ["O", 0.1817, 0.422, 0.6498], ["O", 0.194, 0.1935, 0.6234], ["O", 0.4294, 0.6659, 0.5529], ["O", 0.9115, 0.489, 0.6405], ["O", 0.2372, 0.7311, 0.5962], ["O", 0.2078, 0.9489, 0.634], ["O", 0.6138, 0.8865, 0.818], ["O", 0.478, 0.787, 0.6378], ["O", 0.1309, 0.3306, 0.5309], ["O", 0.2991, 0.0304, 0.8356], ["O", 0.1382, 0.8638, 0.8394], ["O", 0.0687, 0.1032, 0.7841], ["O", 0.1371, 0.5905, 0.463], ["La", 0.0662, 0.353, 0.5993], ["Hf", 0.2782, 0.4716, 0.8454], ["O", 0.7847, 0.2834, 0.4919], ["O", 0.5604, 0.5933, 0.777], ["O", 0.0656, 0.2572, 0.7002], ["O", 0.7506, 0.4785, 0.5534], ["O", 0.4211, 0.8565, 0.9723], ["O", 0.7248, 0.0815, 0.7713], ["O", 0.2842, 0.042, 0.9373], ["O", 0.8894, 0.2603, 0.7663], ["O", 0.6678, 0.4643, 0.7018], ["O", 0.0057, 0.7869, 0.5604], ["Hf", 0.0956, 0.6696, 0.914], ["O", 0.3369, 0.1604, 0.5457], ["O", 0.1266, 0.6155, 0.7029], ["O", 0.4029, 0.3215, 0.6616], ["La", 0.5999, 0.6408, 0.67], ["Hf", 0.089, 0.8329, 0.609], ["O", 0.5996, 0.6978, 0.8765], ["Hf", 0.0173, 0.9936, 0.833], ["O", 0.7184, 0.2126, 0.8672], ["O", 0.8633, 0.8995, 0.4661], ["O", 0.1158, 0.4084, 0.837], ["La", 0.2064, 0.6093, 0.5348], ["La", 0.8565, 0.3038, 0.684], ["O", 0.2223, 0.6458, 0.8651], ["Hf", 0.2325, 0.9512, 0.8889], ["O", 0.2558, 0.3441, 0.7361], ["Hf", 0.8944, 0.0862, 0.7608], ["La", 0.5314, 0.0778, 0.5344], ["O", 0.2161, 0.1859, 0.4754], ["O", 0.5509, 0.8641, 0.5578], ["O", 0.4046, 0.8984, 0.887], ["La", 0.7553, 0.3219, 0.925], ["La", 0.7618, 0.2558, 0.5733], ["Hf", 0.2702, 0.0616, 0.5929], ["La", 0.4125, 0.7002, 0.9092], ["O", 0.5682, 0.2721, 0.5493], ["O", 0.4414, 0.9473, 0.4775], ["O", 0.376, 0.3625, 0.813], ["O", 0.7307, 0.7852, 0.6401], ["O", 0.9294, 0.2364, 0.6278], ["Hf", 0.4009, 0.806, 0.585], ["O", 0.5332, 0.0729, 0.8647], ["La", 0.5232, 0.4625, 0.561], ["Hf", 0.4119, 0.4077, 0.9263], ["O", 0.8949, 0.4471, 0.8137], ["O", 0.1312, 0.6441, 0.9764], ["O", 0.5775, 0.9898, 0.6931], ["La", 0.2553, 0.089, 0.7695], ["La", 0.0561, 0.0844, 0.6633], ["O", 0.8863, 0.1125, 0.8281], ["O", 0.4627, 0.0552, 0.776], ["La", 0.7579, 0.6906, 0.919], ["O", 0.9347, 0.1814, 0.5466], ["O", 0.2758, 0.7695, 0.493], ["La", 0.9283, 0.7457, 0.8076], ["O", 0.9958, 0.7169, 0.6413], ["Hf", 0.9676, 0.5842, 0.6865], ["O", 0.6034, 0.1014, 0.4644], ["Hf", 0.5883, 0.0961, 0.7386], ["La", 0.5324, 0.2764, 0.8445], ["La", 0.9286, 0.9866, 0.5467], ["O", 0.0831, 0.4968, 0.9113], ["O", 0.861, 0.6868, 0.7153], ["O", 0.811, 0.5057, 0.9039], ["O", 0.3358, 0.9348, 0.5534], ["La", 0.0677, 0.3694, 0.7633], ["O", 0.9505, 0.734, 0.9476], ["La", 0.5168, 0.7494, 0.4981], ["Hf", 0.8277, 0.2808, 0.8249], ["O", 0.896, 0.8937, 0.8568], ["Hf", 0.5678, 0.3553, 0.6691], ["O", 0.9347, 0.9253, 0.7776], ["O", 0.1283, 0.0004, 0.5619], ["O", 0.6928, 0.9696, 0.9326], ["O", 0.2568, 0.8762, 0.7615], ["Hf", 0.2876, 0.2994, 0.5169], ["O", 0.7093, 0.0595, 0.5696], ["O", 0.059, 0.895, 0.6991], ["O", 0.6115, 0.1626, 0.9756], ["O", 0.8556, 0.3612, 0.9864], ["O", 0.0486, 0.5387, 0.5686], ["O", 0.4127, 0.7809, 0.8196], ["O", 0.7055, 0.6925, 0.489], ["Hf", 0.1555, 0.7833, 0.7251], ["O", 0.5393, 0.5226, 0.4873], ["O", 0.5659, 0.3539, 0.9076], ["O", 0.2982, 0.3367, 0.8914], ["O", 0.8782, 0.0753, 0.7019], ["O", 0.4114, 0.305, 0.9732], ["La", 0.2328, 0.9765, 0.498], ["O", 0.0984, 0.0624, 0.8796], ["O", 0.9581, 0.9466, 0.6215], ["O", 0.5657, 0.252, 0.7207], ["Hf", 0.9602, 0.4819, 0.8697], ["O", 0.3472, 0.5468, 0.9518], ["O", 0.1999, 0.809, 0.9192], ["La", 0.8914, 0.6221, 0.5855], ["La", 0.4936, 0.0267, 0.9339], ["O", 0.3293, 0.444, 0.5459], ["La", 0.7528, 0.486, 0.4872], ["O", 0.6861, 0.2709, 0.6413], ["O", 0.2684, 0.1098, 0.6997], ["La", 0.279, 0.5929, 0.6558], ["La", 0.9965, 0.2486, 0.4885], ["O", 0.4327, 0.5654, 0.6945], ["O", 0.9438, 0.4459, 0.4735], ["La", 0.1157, 0.2543, 0.9009], ["Hf", 0.2422, 0.7373, 0.8128], ["O", 0.9192, 0.3122, 0.8782], ["La", 0.3722, 0.9411, 0.6809], ["O", 0.7513, 0.6729, 0.8079]]}, "structure_after_r2scan": {"lattice_angstrom": [[11.771, 0.0, 0.0], [0.0, 11.771, 0.0], [0.0, 0.0, 33.492]], "sites_fractional": [["Al", 0.9633, 0.9785, 0.4446], ["In", 0.2666, 0.2578, 0.4246], ["Al", 0.0235, 0.5188, 0.4408], ["In", 0.2259, 0.7248, 0.438], ["Al", 0.51, 0.0109, 0.4391], ["In", 0.7148, 0.2159, 0.4415], ["Al", 0.4617, 0.4646, 0.4482], ["In", 0.7706, 0.7709, 0.4395], ["As", 0.1076, 0.3761, 0.3931], ["As", 0.3946, 0.1169, 0.3898], ["As", 0.1048, 0.8747, 0.3989], ["As", 0.3885, 0.6196, 0.3998], ["As", 0.604, 0.3716, 0.3997], ["As", 0.8814, 0.1261, 0.3982], ["As", 0.6108, 0.8692, 0.3966], ["As", 0.89, 0.6279, 0.3964], ["Al", 0.995, 0.247, 0.3513], ["In", 0.2436, 0.9933, 0.3517], ["Al", 0.9993, 0.7507, 0.3513], ["In", 0.2516, 0.5021, 0.3517], ["Al", 0.503, 0.2519, 0.35], ["In", 0.7478, 0.9977, 0.3525], ["Al", 0.4978, 0.7461, 0.3524], ["In", 0.7476, 0.4981, 0.3541], ["As", 0.1142, 0.125, 0.3075], ["As", 0.3858, 0.375, 0.3075], ["As", 0.1142, 0.625, 0.3075], ["As", 0.3858, 0.875, 0.3075], ["As", 0.6142, 0.125, 0.3075], ["As", 0.8858, 0.375, 0.3075], ["As", 0.6142, 0.625, 0.3075], ["As", 0.8858, 0.875, 0.3075], ["Al", 0.0, 0.0, 0.2636], ["In", 0.25, 0.25, 0.2636], ["Al", 0.0, 0.5, 0.2636], ["In", 0.25, 0.75, 0.2636], ["Al", 0.5, 0.0, 0.2636], ["In", 0.75, 0.25, 0.2636], ["Al", 0.5, 0.5, 0.2636], ["In", 0.75, 0.75, 0.2636], ["As", 0.1142, 0.375, 0.2197], ["As", 0.3858, 0.125, 0.2197], ["As", 0.1142, 0.875, 0.2197], ["As", 0.3858, 0.625, 0.2197], ["As", 0.6142, 0.375, 0.2197], ["As", 0.8858, 0.125, 0.2197], ["As", 0.6142, 0.875, 0.2197], ["As", 0.8858, 0.625, 0.2197], ["Al", 0.0, 0.25, 0.1757], ["In", 0.25, 0.0, 0.1757], ["Al", 0.0, 0.75, 0.1757], ["In", 0.25, 0.5, 0.1757], ["Al", 0.5, 0.25, 0.1757], ["In", 0.75, 0.0, 0.1757], ["Al", 0.5, 0.75, 0.1757], ["In", 0.75, 0.5, 0.1757], ["As", 0.1142, 0.125, 0.1318], ["As", 0.3858, 0.375, 0.1318], ["As", 0.1142, 0.625, 0.1318], ["As", 0.3858, 0.875, 0.1318], ["As", 0.6142, 0.125, 0.1318], ["As", 0.8858, 0.375, 0.1318], ["As", 0.6142, 0.625, 0.1318], ["As", 0.8858, 0.875, 0.1318], ["Al", 0.0001, 0.0019, 0.0844], ["In", 0.2499, 0.2455, 0.0839], ["Al", 0.0043, 0.4975, 0.0877], ["In", 0.2488, 0.753, 0.0868], ["Al", 0.5016, 0.9982, 0.0878], ["In", 0.751, 0.2475, 0.0868], ["Al", 0.494, 0.5043, 0.0898], ["In", 0.7491, 0.7564, 0.0883], ["As", 0.1166, 0.3818, 0.0397], ["As", 0.3826, 0.1044, 0.0419], ["As", 0.1144, 0.8717, 0.0375], ["As", 0.3999, 0.6374, 0.0455], ["As", 0.6014, 0.3751, 0.0482], ["As", 0.8843, 0.1282, 0.0389], ["As", 0.6249, 0.886, 0.043], ["As", 0.8927, 0.6334, 0.0468], ["Al", 0.955, 0.2977, 0.9996], ["In", 0.2893, 0.9399, 0.9927], ["Al", 0.0185, 0.7209, 0.9962], ["In", 0.2521, 0.5291, 0.0025], ["Al", 0.5028, 0.2389, 0.0035], ["In", 0.7275, 0.0285, 0.9921], ["Al", 0.5314, 0.7485, 0.9985], ["In", 0.7359, 0.516, 0.0132], ["La", 0.843, 0.861, 0.6826], ["O", 0.6376, 0.6635, 0.9748], ["O", 0.2269, 0.7659, 0.6779], ["Hf", 0.4486, 0.9577, 0.8266], ["O", 0.0275, 0.0383, 0.4859], ["O", 0.681, 0.3499, 0.8039], ["O", 0.415, 0.022, 0.6267], ["O", 0.0838, 0.6874, 0.7814], ["O", 0.5249, 0.4964, 0.6324], ["O", 0.3583, 0.3682, 0.4644], ["Hf", 0.5802, 0.7144, 0.8224], ["O", 0.9872, 0.2425, 0.9538], ["La", 0.7334, 0.5145, 0.7677], ["La", 0.6121, 0.9432, 0.6218], ["La", 0.4101, 0.4713, 0.7514], ["O", 0.4214, 0.5102, 0.8747], ["Hf", 0.2294, 0.2841, 0.6839], ["O", 0.8924, 0.456, 0.723], ["O", 0.2808, 0.5631, 0.7947], ["O", 0.9683, 0.6581, 0.8739], ["La", 0.737, 0.011, 0.8545], ["O", 0.1856, 0.4199, 0.6487], ["O", 0.1907, 0.194, 0.6286], ["O", 0.4241, 0.6635, 0.5527], ["O", 0.8974, 0.481, 0.637], ["O", 0.2274, 0.7289, 0.5947], ["O", 0.194, 0.9527, 0.6381], ["O", 0.6067, 0.8839, 0.816], ["O", 0.455, 0.786, 0.6392], ["O", 0.1278, 0.3343, 0.5326], ["O", 0.2957, 0.0332, 0.834], ["O", 0.1415, 0.8589, 0.8403], ["O", 0.0784, 0.0924, 0.7848], ["O", 0.1316, 0.5931, 0.4633], ["La", 0.0548, 0.3477, 0.6018], ["Hf", 0.2762, 0.4615, 0.8447], ["O", 0.7796, 0.2864, 0.4925], ["O", 0.5479, 0.5854, 0.7845], ["O", 0.057, 0.2687, 0.6994], ["O", 0.7369, 0.4861, 0.5531], ["O", 0.4385, 0.8349, 0.9697], ["O", 0.73, 0.0805, 0.7774], ["O", 0.2921, 0.0326, 0.9393], ["O", 0.9003, 0.2606, 0.7682], ["O", 0.6182, 0.4663, 0.7088], ["O", 0.9961, 0.7905, 0.5648], ["Hf", 0.098, 0.6659, 0.9156], ["O", 0.3303, 0.164, 0.55], ["O", 0.0921, 0.589, 0.7072], ["O", 0.3947, 0.3392, 0.6842], ["La", 0.5866, 0.6488, 0.672], ["Hf", 0.0818, 0.8247, 0.6146], ["O", 0.595, 0.7052, 0.8812], ["Hf", 0.0256, 0.9942, 0.8345], ["O", 0.7209, 0.2135, 0.8661], ["O", 0.8582, 0.8984, 0.4651], ["O", 0.1119, 0.4046, 0.8379], ["La", 0.1972, 0.6029, 0.5351], ["La", 0.8398, 0.2846, 0.6854], ["O", 0.2215, 0.6349, 0.8669], ["Hf", 0.2366, 0.9507, 0.8891], ["O", 0.2355, 0.3415, 0.7422], ["Hf", 0.9032, 0.0867, 0.7642], ["La", 0.5256, 0.0814, 0.5342], ["O", 0.2139, 0.1857, 0.4775], ["O", 0.5401, 0.8651, 0.5591], ["O", 0.4057, 0.903, 0.8853], ["La", 0.7647, 0.317, 0.9262], ["La", 0.7534, 0.261, 0.5725], ["Hf", 0.2664, 0.064, 0.5975], ["La", 0.3974, 0.6994, 0.9047], ["O", 0.5586, 0.2749, 0.5483], ["O", 0.4365, 0.9485, 0.478], ["O", 0.3678, 0.343, 0.8116], ["O", 0.7147, 0.7808, 0.6354], ["O", 0.9242, 0.2201, 0.6306], ["Hf", 0.3904, 0.8014, 0.5846], ["O", 0.5313, 0.0758, 0.8604], ["La", 0.5192, 0.4676, 0.5618], ["Hf", 0.4117, 0.4063, 0.9266], ["O", 0.8927, 0.4567, 0.8134], ["O", 0.1334, 0.6424, 0.9781], ["O", 0.6097, 0.9563, 0.697], ["La", 0.2647, 0.1537, 0.7761], ["La", 0.0499, 0.0787, 0.6685], ["O", 0.8973, 0.1178, 0.8302], ["O", 0.4597, 0.0515, 0.7709], ["La", 0.7701, 0.6915, 0.918], ["O", 0.9321, 0.1911, 0.5489], ["O", 0.2674, 0.774, 0.4953], ["La", 0.9201, 0.7505, 0.8133], ["O", 0.9807, 0.7107, 0.6437], ["Hf", 0.9349, 0.5771, 0.6834], ["O", 0.6, 0.1019, 0.4649], ["Hf", 0.6041, 0.0755, 0.7384], ["La", 0.538, 0.2852, 0.8454], ["La", 0.9298, 0.994, 0.5531], ["O", 0.079, 0.4939, 0.9131], ["O", 0.8121, 0.6734, 0.708], ["O", 0.8125, 0.5049, 0.9047], ["O", 0.3314, 0.9404, 0.5577], ["La", 0.0546, 0.4103, 0.7609], ["O", 0.9542, 0.735, 0.9496], ["La", 0.5125, 0.7513, 0.4984], ["Hf", 0.8307, 0.2841, 0.8239], ["O", 0.8997, 0.8993, 0.8614], ["Hf", 0.5582, 0.3554, 0.6707], ["O", 0.9285, 0.9263, 0.7836], ["O", 0.1238, 0.006, 0.5649], ["O", 0.6947, 0.9724, 0.9326], ["O", 0.2549, 0.8212, 0.7576], ["Hf", 0.2838, 0.3, 0.5193], ["O", 0.6984, 0.0642, 0.5717], ["O", 0.0286, 0.878, 0.7061], ["O", 0.6053, 0.1598, 0.9773], ["O", 0.8351, 0.3818, 0.9901], ["O", 0.0419, 0.5376, 0.5694], ["O", 0.4048, 0.7757, 0.8231], ["O", 0.6999, 0.6947, 0.4887], ["Hf", 0.1266, 0.7567, 0.7254], ["O", 0.5334, 0.526, 0.4873], ["O", 0.5664, 0.3474, 0.9112], ["O", 0.2912, 0.335, 0.8942], ["O", 0.8705, 0.0755, 0.7058], ["O", 0.4051, 0.3153, 0.9767], ["La", 0.2257, 0.9786, 0.5017], ["O", 0.1045, 0.0639, 0.8821], ["O", 0.9526, 0.9428, 0.6259], ["O", 0.6055, 0.2198, 0.7105], ["Hf", 0.9597, 0.4839, 0.8697], ["O", 0.3532, 0.5501, 0.9515], ["O", 0.2071, 0.8055, 0.9196], ["La", 0.881, 0.624, 0.5838], ["La", 0.5025, 0.0237, 0.9302], ["O", 0.326, 0.4443, 0.5477], ["La", 0.7457, 0.4889, 0.4864], ["O", 0.683, 0.2977, 0.6368], ["O", 0.2544, 0.1117, 0.7063], ["La", 0.279, 0.59, 0.6538], ["La", 0.9929, 0.2522, 0.49], ["O", 0.4107, 0.6071, 0.7015], ["O", 0.9387, 0.449, 0.4737], ["La", 0.1051, 0.2573, 0.9029], ["Hf", 0.2353, 0.7288, 0.81], ["O", 0.9185, 0.3164, 0.8771], ["La", 0.3431, 0.9268, 0.6869], ["O", 0.7431, 0.6755, 0.8111]]}, "definitions": "The barrier for holes is the channel's valence edge less the insulator's, and that for electrons is the insulator's conduction edge less the channel's. By our own rule, the glass's valence edge passes over one filled level for every 20 anions, which in oxides usually puts it 0.2 to 0.7 eV under the highest, and with nitrogen can put it further. Its conduction edge passes over up to as many empty levels that are spread over fewer than ten atoms.", "run_times": ["r²SCAN and HSE06 on the channel's crystal in our DFT code (8 atoms): 322 s on 16 vCPUs (Intel Xeon).", "melt, quench and vibrations of the glass with PET-MAD, 6 runs (100 atoms): 1,805 to 3,463 s each on 4 vCPUs (AMD EPYC).", "r²SCAN relaxation of the glass in our DFT code, 6 runs (100 atoms): 272 to 474 s each on 16 vCPUs (AMD EPYC, Intel Xeon).", "levels of the glass in our DFT code, once with HSE06 and twice with dielectric-dependent PBE0, 6 runs (100 atoms): 453 to 999 s each on 16 vCPUs (AMD EPYC, Intel Xeon).", "melt and quench of the insulator on the channel with PET-MAD, 10 runs (235 atoms): 519 to 1,931 s each on 16 vCPUs (AMD EPYC, Intel Xeon).", "r²SCAN relaxation of the stack in our DFT code, 10 runs (235 atoms): 306 to 987 s each on 16 vCPUs (AMD EPYC, Intel Xeon)."]}